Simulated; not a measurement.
{"material": "amorphous SiO₂/largely crystalline HfO₂ with an oxide layer of 75% Zr and 25% Y", "family": "dipole layers between amorphous silica and largely crystalline hafnia", "design": {"dopant": "Y", "codopant": "Zr", "share": 75}, "added_cations_1e14_per_cm2": {"Y": 1.81, "Zr": 5.44}, "method": "Learned potentials made this structure. NEP89 quenched the two films, and PET-MAD relaxed them, and then, with every mass set to 25 u, melted the middle of the stack at 5000 K, held it at 3200 K for 4.5 ps, cooled it to 1400 K in 9 ps and then to 100 K, and relaxed it. r²SCAN at 500 eV (PAW, Γ point, dipole correction) then relaxed it for up to 12 steps, towards 0.12 eV/Å. Atoms tagged 0 stayed where the potentials put them, and those tagged 2 moved as one body. The undoped stacks' and crystalline oxides' values were calculated beforehand in the DFT code, with the same PAW files. A threshold shift is the vacuum step of a blank, which is the same stack with a layer of HfO₂, less this stack's.", "check_against_measurements": "This method missed its check: for six elements, differences between mean shifts were 0.32 V off, where 0.25 was allowed and predicting no change gives 0.44. That supports a large change's direction, and not its size. The other quantities are unchecked. Measured with Y alone, in other stacks: −0.14 V for 0.1 nm of its oxide, and −0.22 V for 0.7 nm (Zheng et al., IEEE Transactions on Electron Devices, 2022). No measured shift was compared for Zr.", "limits": "There is no silicon channel, gate metal or fixed charge, and the layer was put at the interface by hand. The potentials have no explicit long-range electrostatics. PET-MAD's energies favour large dipoles more than r²SCAN's do, so it probably exaggerates differences between layers. The slab's free faces can set its gap. The melt's height is fixed by an assumed volume for each oxide, which the added thickness mostly repeats.", "note": "This is one small glass. Its step scatters from glass to glass by 0.6 to 1.2 V, depending on the layer, so only the mean of many is a prediction. A state's shares are as the DFT code divides it among the atoms, and another division would give other shares.", "zero_of_the_shifts": "The blank only adds HfO₂ to HfO₂, which should shift nothing, yet its vacuum step lies 0.26 ± 0.05 V from that of the stack with no layer, for an unknown cause. So the zero of these shifts is unsure by about that much, and those from the blank were mostly more negative than the measured ones. This layer's mean shift is negative from the blank and positive from the stack with no layer, so the calculation doesn't show which way it moves a threshold.", "threshold_shift_of_all_cells_V": {"mean": -0.12, "standard_error": 0.061, "cells": 127, "mean_from_the_stack_with_no_layer": 0.141}, "r2SCAN": {"vacuum_step_hafnia_less_silica_eV": -1.212, "slab_gap_eV": 4.279, "highest_filled_state_shares": {"Si": 0.0, "O": 0.94, "Hf": 0.05, "Y": 0.0, "Zr": 0.01}, "lowest_empty_state_shares": {"Si": 0.0, "O": 0.39, "Hf": 0.6, "Y": 0.0, "Zr": 0.0}, "threshold_shift_V": -0.183, "largest_force_left_eV_per_angstrom": 0.082, "dopants": {"Y": {"effective_coordination_number": 3.88, "oxygen_bond_angstrom": 2.157, "share_of_its_oxygens_on_Si": 0.22, "share_of_its_oxygens_on_Hf": 0.67}, "Zr": {"effective_coordination_number": 5.08, "oxygen_bond_angstrom": 2.076, "share_of_its_oxygens_on_Si": 0.12, "share_of_its_oxygens_on_Hf": 0.62}}, "Si_O_Si_bridges": 46, "oxygens_on_one_Si": 4, "O_O_bonds": 0}, "structure_from_the_learned_potentials": {"cell_angstrom": [10.5, 10.5, 29.0], "elements": "Si O O Si O O O O O O O O O O Si O O O O Si O Si O Si O O O Si O O Si O Si Si O O O O O Si O O Si Si Si Si Si O O O O O O Si Si O O O Si Si Si Si O O O O O O Si Si O O O O Hf O O Hf Hf O O Hf O O O O O Hf Hf O O Hf Hf O O Hf O O O O O Hf O O O Hf Hf Hf O O Hf O O O Hf O O O O O O O O Hf O Hf Hf Hf Hf O O O O O O O O Hf Hf Hf Hf O O O Y Zr O O O Zr O Zr O O Y O Zr O O O Zr O O O O Zr O", "tags": "10011111001101001000000010101101100110010001010000011001001111001111100122122122222111111222112121112121222112121222112211221121211122121222111111111111111111111111111", "positions_angstrom": [[5.682, 5.503, 9.755], [6.033, 1.217, 6.202], [3.886, 8.082, 8.518], [3.577, 4.869, 11.979], [2.519, 0.705, 12.388], [0.191, 6.945, 11.72], [9.205, 0.473, 10.305], [6.821, 4.475, 10.277], [4.447, 2.524, 7.928], [1.002, 2.716, 5.165], [4.826, 1.536, 11.468], [7.988, 2.463, 11.54], [8.086, 0.843, 7.888], [1.605, 7.7, 9.712], [3.244, 1.565, 8.458], [6.092, 9.52, 7.734], [2.927, 3.375, 12.025], [9.304, 9.105, 7.936], [6.905, 5.936, 5.93], [1.547, 9.244, 5.769], [5.449, 5.414, 8.181], [9.769, 4.477, 8.398], [0.288, 3.91, 7.297], [2.596, 6.413, 5.892], [5.289, 3.376, 16.378], [10.462, 9.365, 5.49], [7.006, 0.136, 11.95], [6.982, 0.121, 6.904], [7.564, 7.565, 12.189], [4.416, 5.016, 10.6], [2.14, 1.703, 5.78], [9.017, 4.857, 11.533], [7.487, 7.741, 10.595], [4.805, 9.402, 8.705], [7.857, 9.764, 5.836], [8.958, 3.364, 9.243], [2.508, 6.061, 11.796], [8.753, 5.523, 7.707], [1.642, 5.239, 5.294], [3.22, 1.876, 11.504], [5.622, 3.816, 6.029], [9.032, 7.354, 5.873], [8.516, 5.862, 6.143], [8.433, 0.894, 11.717], [4.952, 2.414, 6.378], [3.03, 9.744, 12.956], [9.152, 8.893, 6.301], [4.192, 6.049, 5.872], [2.104, 0.169, 5.228], [2.278, 7.878, 5.187], [9.487, 4.816, 5.282], [2.724, 1.852, 9.948], [2.314, 8.69, 11.952], [5.515, 5.344, 6.545], [2.284, 7.912, 8.269], [5.145, 9.673, 10.26], [2.138, 6.531, 7.447], [2.01, 1.713, 7.416], [8.61, 10.158, 9.006], [1.728, 7.369, 11.304], [9.844, 6.052, 10.688], [8.182, 3.723, 10.608], [3.814, 0.082, 8.296], [1.738, 9.137, 7.372], [0.149, 5.256, 9.541], [9.269, 0.781, 13.062], [6.118, 7.023, 10.07], [4.665, 9.767, 12.795], [5.445, 0.03, 11.595], [0.465, 4.179, 5.707], [3.65, 2.209, 5.43], [7.624, 9.164, 9.837], [7.282, 10.146, 23.769], [2.035, 3.135, 23.786], [7.484, 8.221, 19.714], [2.035, 10.14, 23.774], [4.478, 6.632, 23.835], [2.332, 8.46, 19.726], [5.907, 3.136, 22.295], [9.722, 3.139, 23.832], [7.282, 3.143, 23.762], [0.662, 10.141, 22.302], [9.724, 6.642, 23.826], [9.159, 5.794, 17.048], [8.681, 6.43, 19.766], [6.58, 10.144, 20.061], [3.88, 1.643, 14.804], [4.87, 3.186, 18.406], [7.471, 4.802, 19.702], [2.034, 6.642, 23.785], [4.478, 3.13, 23.83], [0.664, 3.142, 22.311], [2.273, 4.88, 19.689], [3.682, 4.845, 18.138], [10.047, 4.89, 22.017], [5.035, 10.061, 18.321], [2.071, 8.388, 21.822], [0.995, 10.146, 20.038], [6.158, 8.292, 18.247], [6.276, 5.168, 18.034], [7.319, 8.39, 21.817], [10.165, 6.81, 18.459], [10.045, 8.392, 22.011], [0.949, 3.141, 20.174], [2.074, 4.893, 21.829], [8.577, 8.391, 23.399], [3.326, 1.383, 23.408], [7.492, 1.602, 19.68], [0.91, 6.674, 20.156], [7.32, 4.898, 21.813], [2.351, 1.421, 19.666], [4.478, 10.133, 23.833], [6.151, 6.596, 20.178], [9.724, 10.141, 23.825], [8.574, 1.39, 23.396], [7.318, 1.391, 21.811], [7.94, 3.372, 18.134], [3.567, 10.217, 19.825], [10.046, 1.394, 22.012], [4.791, 1.384, 22.011], [2.412, 4.07, 15.711], [3.443, 3.145, 19.952], [4.796, 4.887, 22.02], [3.326, 8.382, 23.408], [8.773, 3.255, 20.287], [4.814, 6.637, 18.347], [8.574, 4.89, 23.4], [7.875, 4.282, 16.273], [5.908, 10.136, 22.3], [1.095, 8.271, 18.063], [9.195, 1.031, 18.875], [3.613, 1.625, 17.913], [2.07, 1.395, 21.823], [4.794, 8.384, 22.017], [6.155, 1.359, 18.119], [7.284, 6.642, 23.778], [9.392, 4.936, 14.636], [0.665, 6.641, 22.308], [5.913, 6.637, 22.305], [3.33, 4.884, 23.413], [10.032, 2.969, 18.622], [3.423, 6.649, 19.87], [9.888, 3.216, 16.543], [6.093, 3.192, 20.122], [7.868, 5.823, 13.411], [9.526, 1.534, 14.937], [1.029, 1.632, 18.079], [0.766, 4.879, 18.207], [3.617, 8.416, 18.08], [0.527, 4.946, 15.92], [8.737, 6.922, 9.951], [4.341, 4.904, 15.391], [6.596, 5.307, 15.043], [1.792, 10.215, 16.656], [5.785, 1.326, 15.638], [9.495, 0.066, 16.221], [2.574, 8.332, 16.209], [4.362, 5.07, 13.375], [1.245, 6.814, 15.889], [0.916, 1.932, 14.744], [2.398, 1.676, 15.99], [4.936, 10.033, 16.402], [7.7, 2.489, 15.2], [9.124, 8.663, 18.6], [2.708, 9.195, 14.419], [0.023, 10.184, 17.886], [4.159, 6.703, 16.264]]}, "structure_after_r2SCAN": {"cell_angstrom": [10.5, 10.5, 29.0], "elements": "Si O O Si O O O O O O O O O O Si O O O O Si O Si O Si O O O Si O O Si O Si Si O O O O O Si O O Si Si Si Si Si O O O O O O Si Si O O O Si Si Si Si O O O O O O Si Si O O O O Hf O O Hf Hf O O Hf O O O O O Hf Hf O O Hf Hf O O Hf O O O O O Hf O O O Hf Hf Hf O O Hf O O O Hf O O O O O O O O Hf O Hf Hf Hf Hf O O O O O O O O Hf Hf Hf Hf O O O Y Zr O O O Zr O Zr O O Y O Zr O O O Zr O O O O Zr O", "tags": "10011111001101001000000010101101100110010001010000011001001111001111100122122122222111111222112121112121222112121222112211221121211122121222111111111111111111111111111", "positions_angstrom": [[5.68, 5.553, 9.749], [6.033, 1.217, 6.202], [3.886, 8.082, 8.518], [3.587, 4.978, 11.971], [2.553, 0.796, 12.34], [0.145, 7.04, 11.685], [9.251, 0.51, 10.293], [6.765, 4.479, 10.281], [4.447, 2.524, 7.928], [1.002, 2.716, 5.165], [4.867, 1.592, 11.393], [8.03, 2.531, 11.553], [8.086, 0.843, 7.888], [1.596, 7.713, 9.706], [3.244, 1.565, 8.458], [6.092, 9.52, 7.734], [3.004, 3.461, 12.006], [9.304, 9.105, 7.936], [6.905, 5.936, 5.93], [1.547, 9.244, 5.769], [5.449, 5.414, 8.181], [9.769, 4.477, 8.398], [0.288, 3.91, 7.297], [2.596, 6.413, 5.892], [5.569, 3.746, 16.255], [10.462, 9.365, 5.49], [7.044, 0.226, 11.926], [6.982, 0.121, 6.904], [7.61, 7.795, 12.101], [4.367, 5.178, 10.571], [2.14, 1.703, 5.78], [8.975, 4.979, 11.498], [7.505, 7.833, 10.518], [4.805, 9.402, 8.705], [7.857, 9.764, 5.836], [8.945, 3.402, 9.268], [2.42, 6.092, 11.853], [8.753, 5.523, 7.707], [1.642, 5.239, 5.294], [3.271, 1.964, 11.471], [5.622, 3.816, 6.029], [9.032, 7.354, 5.873], [8.516, 5.862, 6.143], [8.484, 0.964, 11.702], [4.952, 2.414, 6.378], [3.057, 9.833, 12.876], [9.152, 8.893, 6.301], [4.192, 6.049, 5.872], [2.104, 0.169, 5.228], [2.278, 7.878, 5.187], [9.487, 4.816, 5.282], [2.728, 1.913, 9.933], [2.326, 8.748, 11.912], [5.515, 5.344, 6.545], [2.284, 7.912, 8.269], [5.171, 9.693, 10.247], [2.138, 6.531, 7.447], [2.01, 1.713, 7.416], [8.646, 10.202, 8.991], [1.706, 7.422, 11.304], [9.834, 6.131, 10.627], [8.156, 3.797, 10.623], [3.814, 0.082, 8.296], [1.738, 9.137, 7.372], [0.149, 5.292, 9.522], [9.341, 0.883, 13.042], [6.156, 7.066, 10.033], [4.686, 9.829, 12.735], [5.487, 0.088, 11.553], [0.465, 4.179, 5.707], [3.65, 2.209, 5.43], [7.611, 9.257, 9.787], [7.602, 10.574, 23.619], [2.354, 3.563, 23.636], [7.793, 8.635, 19.56], [2.354, 10.568, 23.624], [4.797, 7.06, 23.685], [2.646, 8.878, 19.598], [6.226, 3.563, 22.144], [10.041, 3.567, 23.682], [7.601, 3.571, 23.612], [0.981, 10.569, 22.152], [10.043, 7.07, 23.676], [9.367, 6.085, 17.026], [8.991, 6.86, 19.65], [6.88, 10.552, 19.9], [4.077, 2.006, 14.67], [5.162, 3.567, 18.284], [7.791, 5.223, 19.558], [2.354, 7.07, 23.634], [4.798, 3.558, 23.68], [0.983, 3.57, 22.161], [2.577, 5.279, 19.542], [3.985, 5.244, 17.985], [10.367, 5.318, 21.867], [5.352, 10.463, 18.175], [2.39, 8.816, 21.672], [1.302, 10.563, 19.897], [6.474, 8.684, 18.089], [6.577, 5.55, 17.878], [7.638, 8.818, 21.667], [10.461, 7.192, 18.317], [10.365, 8.819, 21.861], [1.264, 3.545, 20.036], [2.393, 5.321, 21.679], [8.896, 8.818, 23.249], [3.646, 1.811, 23.257], [7.788, 2.022, 19.529], [1.218, 7.077, 19.999], [7.64, 5.326, 21.663], [2.652, 1.829, 19.523], [4.797, 10.561, 23.683], [6.453, 7.011, 20.017], [10.043, 10.568, 23.675], [8.893, 1.818, 23.246], [7.637, 1.819, 21.661], [8.189, 3.695, 18.034], [3.874, 10.633, 19.687], [10.366, 1.822, 21.862], [5.11, 1.812, 21.861], [2.632, 4.396, 15.641], [3.754, 3.551, 19.821], [5.115, 5.314, 21.87], [3.646, 8.81, 23.258], [9.089, 3.697, 20.154], [5.122, 7.045, 18.215], [8.893, 5.318, 23.249], [8.068, 4.628, 16.203], [6.228, 10.564, 22.15], [1.394, 8.679, 17.967], [9.506, 1.428, 18.793], [3.892, 2.021, 17.77], [2.39, 1.823, 21.673], [5.114, 8.812, 21.867], [6.423, 1.773, 17.998], [7.603, 7.07, 23.628], [9.599, 5.303, 14.581], [0.984, 7.069, 22.158], [6.232, 7.064, 22.155], [3.649, 5.312, 23.263], [10.326, 3.365, 18.503], [3.73, 7.051, 19.724], [10.127, 3.555, 16.434], [6.397, 3.626, 19.989], [8.076, 6.181, 13.392], [9.731, 1.844, 14.813], [1.32, 2.041, 17.943], [1.042, 5.242, 18.089], [3.932, 8.822, 17.957], [0.735, 5.252, 15.837], [8.754, 7.015, 9.873], [4.547, 5.25, 15.326], [6.779, 5.662, 14.952], [2.067, 10.599, 16.553], [6.011, 1.718, 15.448], [9.732, 0.439, 16.145], [2.756, 8.629, 16.176], [4.434, 5.258, 13.312], [1.38, 7.144, 15.942], [1.113, 2.269, 14.597], [2.599, 2.057, 15.863], [5.306, 10.425, 16.262], [7.949, 2.853, 15.083], [9.427, 9.049, 18.444], [2.724, 9.362, 14.348], [0.309, 10.584, 17.783], [4.362, 7.083, 16.135]]}, "run_times": ["melt and quench of 2 cells with the learned potential PET-MAD, 64 runs (167 atoms): 2,131 to 6,857 s each on 4 vCPUs (AMD EPYC, Intel Xeon).", "r²SCAN relaxation, 127 runs (167 atoms): 118 to 1,053 s each on 16 vCPUs (AMD EPYC, Intel Xeon).", "HSE06 single point, 4 runs (167 atoms): 379 to 1,100 s each on 16 vCPUs (AMD EPYC)."]}